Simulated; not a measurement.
{"formula": "HoSbO4", "space_group": "P2_1/c", "property": "band gap", "method": {"name": "HSE06, without phonons or spin–orbit coupling, but for the values that name the coupling", "program": "our DFT code", "known_error": "In our tests on crystals other than halides to which it gave 4 to 6 eV, HSE06 missed 14 measured band gaps by 0.4 eV on average, nearly always too narrow, and 28 edges of absorption by as much, either way."}, "notes": ["HSE06's band edges were sought on its k-mesh, at points where the ground state's bands lie at or near their edges, and where its own levels pointed to a narrower gap. So a place that symmetry doesn't fix is usually taken from those bands, and is only rough.", "Real 4f levels can lie within the gap, and absorb light below it.", "Coordinates of k are in the reciprocal axes of the conventional cell.", "The remaining notes are on the crystal's structure and ground state.", "Ho is calculated as trivalent, with its 4f electrons held in the core, so their moment and levels are left out. Its PAW file is pslibrary's, regenerated with an added f projector that was set by agreement with VASP.", "The ground state's values with spin–orbit coupling are our DFT code's without it, plus the changes that VASP finds in r²SCAN, since our DFT code can't add it with our PAW files that hold 4f electrons in the core."], "caution": "Some of these results are doubtful; see the notes after them.", "structure": {"cell": {"a": 7.554, "b": 5.314, "c": 7.456, "beta": 98.61}, "sites": [["Ho", "4e", 0.1448, 0.2249, 0.3893], ["Sb", "4e", 0.3366, 0.7307, 0.1926], ["O", "4e", 0.1131, 0.5223, 0.1742], ["O", "4e", 0.1771, 0.0101, 0.119], ["O", "4e", 0.3299, 0.6181, 0.9384], ["O", "4e", 0.4323, 0.0948, 0.808]], "relaxed_in": "r²SCAN", "starting_structure": "a calculated one from the Materials Project"}, "values": {"band_gap_eV": 4.31, "gap_type": "indirect", "valence_top_at": "near k = (0.27, 0, −0.52)", "conduction_bottom_at": "Γ", "least_direct_gap_eV": 4.41, "least_direct_gap_at": "Γ", "band_gap_with_spin_orbit_eV": 4.31, "least_direct_gap_with_spin_orbit_eV": 4.41}, "ground_state": {"method": "r²SCAN", "program": "our DFT code", "energy_above_hull_meV_per_atom": 0, "band_gap_eV": 3.28, "band_gap_with_spin_orbit_eV": 3.28, "magnetic_order_without_4f_moments": "none"}, "notes_on_the_results": {"notes": ["Spin–orbit coupling doesn't change the gap in VASP's r²SCAN on this structure, and so is taken not to change HSE06's. That is only an estimate. The least direct gap with it is estimated in the same way. The coupling can't be added in our DFT code, since our PAW files with 4f electrons in the core are only scalar-relativistic."]}, "run_times": {"this_property": ["Our DFT code, HSE06 single point with band energies (24 atoms, 16 k-points, bands at 1 k-point): 79 s on 16 vCPUs (Intel Xeon)."]}}